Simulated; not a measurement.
{"formula": "Al2Se2S", "space_group": "I4_1md", "property": "spin–orbit splittings at the band edges", "method": {"name": "r²SCAN with spin–orbit coupling", "program": "dft", "known_error": "In our tests on 11 semiconductors with no atom heavier than tellurium, r²SCAN's split-off energies were typically 5% under the measured ones (in Carrier and Wei, arXiv:cond-mat/0403409), while its gaps are usually too narrow, and its spin splittings have had only one test against measurement (Sakano et al., arXiv:1205.3005)."}, "notes": ["The bands, and so the gap, were made self-consistent with spin–orbit coupling, with no atom moved.", "The remaining notes are on the crystal's structure and ground state.", "The gap in r²SCAN+rVV10 is typically 20 to 30% too narrow, by our tests."], "values": {"r²SCAN_gap_without_the_coupling_eV": 3.09, "r²SCAN_gap_with_the_coupling_eV": 3.05, "valence_top_at": "Γ", "conduction_bottom_at": "Γ", "valence_spin_splitting_meV": 0, "valence_spin_splitting_coefficient_α_eV_Å": "under 0.05", "conduction_spin_splitting_meV": 0, "conduction_spin_splitting_coefficient_α_eV_Å": "under 0.05"}, "structure": {"cell": {"a": 6.949, "c": 11.098}, "sites": [["Al", "8b", 0, 0.234, 0], ["Se", "8b", 0, 0.244, 0.2166], ["S", "4a", 0, 0, 0.6409]], "relaxed_in": "r²SCAN+rVV10", "starting_structure": "a calculated one from the Open Quantum Materials Database"}, "ground_state": {"method": "r²SCAN+rVV10", "program": "dft", "energy_above_hull_meV_per_atom": 64, "magnetic_order": "none"}, "notes_on_the_results": {"notes": ["Without the coupling, neither edge is a threefold level that lies clear of the other bands, so no split-off energy is given.", "Spins at the valence edge: the band's two branches lie within 1 meV of each other. Near Γ they have no splitting that is linear in k, or one with a coefficient under 0.05 eV Å.", "Spins at the conduction edge: the band's two branches lie within 1 meV of each other. Near Γ they have no splitting that is linear in k, or one with a coefficient under 0.05 eV Å. The fit gives about 0.017, which is too small to be resolved here."]}, "run_times": {"this_property": ["r²SCAN single point, 2 runs (10 atoms): 9 s (32 k-points) and 11 s (144 k-points) on 4 vCPUs (AMD EPYC).", "r²SCAN single point with band energies, 3 runs (10 atoms, 32 k-points): from 9 s (bands at 5 k-points) to 19 s (bands at 42 k-points) on 4 vCPUs (AMD EPYC), summing to 39 s.", "r²SCAN+SOC single point with band energies (10 atoms, 32 k-points, with a search for the band edges over many further k-points): 27 s on 16 vCPUs (AMD EPYC).", "Together these used 11 vCPU-minutes."]}}